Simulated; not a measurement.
{"material": "amorphous Zn₅₆Ga₂₉Zr₁₅ oxide", "family": "amorphous oxide semiconductors", "design": {"base": "Zn", "second": "Zr", "second_percent": 15, "third": "Ga", "third_percent": 29, "fourth": null, "fourth_percent": 0}, "nominal_atomic_percent": {"Ga": 12.64, "O": 56.43, "Zn": 24.4, "Zr": 6.54}, "method": "One cell of this glass, which learned potentials quenched from the melt and DFT then relaxed. One cell's values scatter about the glass's. Springs kept the hot anions from pairing. So fast a quench leaves more disorder than a real glass has, and the composition may really crystallise or unmix. VASP then calculated the cells in r²SCAN+rVV10 at one k-point, without spin. A cell counts as relaxed if no force is over 0.15 eV/Å. A learned potential proposes how the ions follow a strain or a field, and directions in which it slides are pinned. That can leave one cell's modulus a fifth too high. The moduli are Voigt's averages, an upper bound. Neighbours are counted within 1.32 times the cation's usual distance to its three nearest anions, and their means are over the cations. The mean bond length averages each kind of bond's median. The formation energy is from the elements' crystals and molecules, whose runs had their own cutoff and k-meshes, with no correction. The electrons' responses are plain r²SCAN's. ε∞ is from our DFT code, by perturbation theory on a 3×3×3 mesh, with the cells as VASP had relaxed them. The ions' part of κ is VASP's, with Born charges from a finite field at one k-point. The spectrum is VASP's, of independent electrons on a 3×3×3 mesh, with the empty bands raised by HSE06's shift. Tauc's line is fitted where α is 30,000 to 200,000 per cm, and no gap is given where it ends well below the cells' lowest transitions. The index is at 633 nm, from our DFT code's ε∞, with that spectrum's dispersion.", "check_against_measurements": {"summary": "Against measurements on dense films and bulk glasses of oxides and oxynitrides, this method's mean error, and its root-mean-square error in a change, were: density 1% low and 5% (45 cases); Young's modulus 18% low and 21% (29 cases); index 1% high and 3% (34 cases); dielectric constant κ 3% low and 37% (76 cases); Tauc gap 13% low and 23% (31 cases, and 1 with no value). Over amorphous materials of all sorts, they were 1% high and 2% for 50 bond lengths, and 1% high and 13% for 53 coordination numbers. No formation energy or thermal conductivity was compared. Those cases had ε∞ from VASP's finite field at one k-point, so the index and κ with our DFT code's ε∞ haven't been compared with measurements.", "properties": {"density": {"bar": "met", "least_change_taken_as_resolved": "12%"}, "Young's modulus": {"bar": "missed, with an error in a change of 21% (23% among films), against a bar of 11% and 64% for predicting no change", "least_change_taken_as_resolved": "26%"}, "refractive index": {"bar": "missed, with an error in a change of 4.1% among films, against a bar of 3.5% and 19% for predicting no change", "least_change_taken_as_resolved": "7%"}, "dielectric constant κ": {"bar": "missed, with an error in a change of 37% (45% among films), against a bar of 15% and 90% for predicting no change", "least_change_taken_as_resolved": "57%"}, "mean bond length": {"bar": "missed, with an error in a change of 2.7% among films, against a bar of 2% and 22% for predicting no change", "least_change_taken_as_resolved": "4%"}, "mean coordination number": {"bar": "missed, with an error in a change of 13% (15% among films), against a bar of 10% and 69% for predicting no change", "least_change_taken_as_resolved": "17%"}}}, "atoms_in_the_cell": {"Ga": 12, "O": 56, "Zn": 24, "Zr": 7}, "density_g_per_cm3": 5.557, "youngs_modulus_gpa": 105.719, "mean_coordination": 4.651, "mean_bond_length_angstrom": 1.986, "formation_energy_ev_per_atom": -2.144, "static_dielectric_constant": 13.66, "refractive_index": 2.053, "bulk_modulus_gpa": 96.325, "shear_modulus_gpa": 40.134, "electronic_dielectric_constant": 4.071, "hse06_gap_between_levels_at_gamma_ev": 3.584, "failures": [], "structure_from_the_learned_potential": {"cubic_cell_side_angstrom": 10.633, "positions_angstrom": {"Ga": [[1.479, 6.291, 4.478], [9.63, 7.58, 1.776], [7.373, 4.31, 9.964], [6.851, 7.186, 0.528], [3.004, 3.961, 3.28], [5.398, 2.194, 0.165], [4.148, 6.617, 5.334], [0.792, 1.167, 10.343], [5.358, 9.493, 6.765], [4.776, 4.158, 7.744], [5.981, 6.724, 8.06], [7.66, 2.642, 2.285]], "O": [[9.096, 6.694, 7.706], [6.419, 3.561, 3.282], [2.807, 7.07, 3.442], [6.879, 1.377, 0.954], [5.079, 1.702, 9.017], [0.013, 4.824, 9.944], [9.237, 9.789, 8.195], [4.829, 9.616, 0.961], [2.299, 6.847, 6.048], [5.559, 7.044, 4.173], [5.814, 3.998, 0.255], [4.131, 8.532, 5.798], [2.931, 4.692, 1.587], [3.395, 2.299, 4.03], [4.572, 5.96, 7.066], [3.237, 0.304, 6.173], [10.3, 1.761, 8.819], [9.347, 3.726, 3.043], [6.58, 8.199, 7.25], [9.713, 0.442, 0.39], [10.246, 9.01, 2.722], [7.746, 2.806, 8.75], [8.079, 5.943, 10.579], [5.53, 7.226, 9.763], [8.97, 1.262, 5.979], [6.27, 0.346, 6.305], [3.86, 2.017, 1.08], [5.454, 6.641, 1.635], [3.093, 10.008, 3.173], [4.158, 9.713, 8.255], [7.786, 8.756, 0.729], [8.225, 6.789, 2.792], [8.416, 9.009, 5.19], [3.631, 4.758, 9.261], [10.372, 6.706, 4.859], [6.031, 3.291, 6.498], [0.515, 1.217, 3.485], [1.581, 10.528, 8.111], [0.197, 6.063, 2.011], [6.115, 9.473, 3.268], [2.085, 7.79, 8.599], [6.62, 5.023, 8.32], [3.06, 7.772, 0.752], [4.212, 4.837, 4.42], [2.103, 2.254, 9.311], [8.515, 3.355, 0.671], [0.864, 2.647, 0.945], [9.145, 4.229, 5.681], [0.864, 9.711, 5.71], [1.823, 10.398, 0.237], [1.448, 4.41, 4.266], [1.115, 4.737, 7.329], [3.512, 2.962, 7.028], [8.407, 1.249, 3.354], [0.873, 1.954, 5.941], [10.304, 7.923, 0.009]], "Zn": [[9.094, 5.46, 3.932], [3.283, 0.24, 1.376], [1.523, 8.571, 10.339], [8.596, 1.715, 10.086], [5.177, 3.056, 4.796], [6.53, 1.686, 7.634], [4.238, 8.717, 9.963], [10.248, 8.699, 4.601], [2.479, 5.958, 8.11], [9.135, 9.422, 10.076], [0.603, 3.482, 8.667], [2.008, 3.583, 6.017], [9.947, 0.218, 2.309], [2.05, 6.477, 1.657], [4.504, 5.572, 0.196], [7.786, 4.027, 6.989], [6.65, 10.182, 1.546], [2.756, 3.352, 0.149], [5.832, 5.383, 3.117], [9.706, 6.459, 9.472], [7.243, 8.032, 3.982], [10.232, 5.684, 6.609], [8.5, 8.387, 7.05], [7.597, 0.159, 4.874]], "Zr": [[4.373, 8.409, 2.682], [2.419, 8.927, 6.935], [10.433, 0.453, 7.223], [10.337, 4.197, 1.186], [3.305, 1.166, 8.056], [9.9, 2.424, 4.63], [2.235, 0.664, 4.461]]}}, "structure_relaxed_by_dft": {"cubic_cell_side_angstrom": 10.56, "positions_angstrom": {"Ga": [[1.413, 6.279, 4.118], [9.655, 7.547, 1.777], [7.35, 4.279, 9.95], [6.865, 7.103, 0.721], [2.978, 3.907, 3.225], [5.363, 2.152, 0.171], [4.131, 6.478, 5.372], [0.812, 1.118, 10.273], [5.253, 9.433, 6.627], [4.716, 4.145, 7.715], [5.969, 6.717, 8.062], [7.626, 2.643, 2.266]], "O": [[8.937, 6.556, 7.63], [6.379, 3.505, 3.306], [2.795, 7.128, 3.126], [6.844, 1.33, 0.962], [5.064, 1.527, 8.985], [0.11, 4.83, 9.93], [9.116, 9.747, 8.177], [4.674, 9.327, 1.15], [2.272, 6.832, 5.705], [5.663, 6.903, 4.3], [5.801, 3.956, 0.345], [4.114, 8.504, 5.458], [2.897, 4.655, 1.552], [3.428, 2.285, 4.003], [4.454, 5.993, 7.152], [3.241, 0.254, 6.132], [10.225, 1.765, 8.76], [9.278, 3.767, 3.029], [6.492, 8.15, 7.126], [9.677, 0.418, 0.394], [10.246, 8.997, 2.695], [7.692, 2.796, 8.712], [8.09, 5.88, 0.047], [5.637, 7.195, 9.791], [8.868, 1.31, 5.961], [6.168, 0.387, 6.245], [3.833, 1.935, 1.108], [5.361, 6.642, 1.748], [3.066, 9.981, 3.247], [4.03, 9.416, 8.133], [7.705, 8.744, 0.808], [8.174, 6.774, 2.727], [8.406, 8.999, 5.218], [3.647, 4.605, 9.268], [10.286, 6.7, 4.793], [6.012, 3.331, 6.477], [0.515, 1.308, 3.456], [1.538, 10.412, 8.026], [0.35, 6.085, 2.104], [6.205, 9.537, 3.456], [1.468, 7.672, 8.125], [6.557, 5.002, 8.327], [2.853, 7.174, 10.326], [4.155, 4.804, 4.401], [2.099, 2.193, 9.242], [8.54, 3.31, 0.676], [0.889, 2.589, 0.965], [9.114, 4.277, 5.671], [0.84, 9.739, 5.602], [1.865, 10.226, 0.168], [1.407, 4.361, 4.187], [1.198, 4.786, 7.36], [3.503, 2.893, 6.973], [8.378, 1.277, 3.351], [0.873, 2.003, 5.938], [10.209, 7.864, 10.551]], "Zn": [[8.955, 5.45, 3.976], [3.229, 0.165, 1.421], [1.397, 8.57, 9.869], [8.552, 1.686, 10.026], [5.143, 2.976, 4.813], [6.524, 1.694, 7.575], [4.249, 8.589, 9.944], [10.185, 8.668, 4.559], [2.393, 5.981, 8.514], [8.992, 9.355, 10.044], [0.613, 3.465, 8.597], [2.021, 3.671, 6.003], [9.858, 0.269, 2.32], [2.15, 6.534, 1.381], [4.502, 5.575, 0.217], [7.754, 4.133, 6.976], [6.529, 10.099, 1.6], [2.777, 3.296, 0.139], [5.768, 5.296, 3.116], [9.634, 6.4, 9.381], [7.297, 7.946, 4.062], [10.335, 5.799, 6.566], [8.429, 8.317, 7.048], [7.477, 0.178, 4.797]], "Zr": [[4.451, 8.421, 3.083], [2.329, 8.798, 6.713], [10.316, 0.468, 7.178], [10.364, 4.181, 1.243], [3.282, 1.09, 8.003], [9.824, 2.484, 4.639], [2.186, 0.74, 4.465]]}}, "run_times": ["r²SCAN response to a field in our DFT code, 4 runs (99 to 103 atoms): 27 to 31 s each on one H100."]}